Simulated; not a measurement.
{"formula": "C12H12Cl2N4O4Pd", "space_group": "Cc", "property": "refractive index and optical absorption", "method": {"name": "r²SCAN+rVV10 by independent particles, moved to HSE06's gap, without excitons, local fields, phonons or spin–orbit coupling", "program": "dft", "known_error": "In our tests on three crystals of molecules or rare-gas atoms the refractive index was 6 to 9% too high, partly because their relaxed cells are denser than the measured ones."}, "notes": ["If this gap lies between the filled and the empty d levels of Pd, excitations within that shell can absorb light far below it.", "The onsets rest on HSE06's gap, which is too narrow in such crystals, and leave out excitons, which lower a real edge and so take back much of that error, or reverse it. In our two tests, that gap lay 0.3 and 0.4 eV above the measured edge of absorption.", "Coordinates of k are in the reciprocal axes of the conventional cell.", "The remaining notes are on the crystal's structure and ground state.", "In a crystal of molecules, the gap in r²SCAN+rVV10 was typically 35 to 45% narrower than by G₀W₀ in our tests."], "caution": "Some of these results are doubtful; see the notes after them.", "structure": {"cell": {"a": 5.486, "b": 25.628, "c": 10.981, "beta": 100.97}, "sites": [["Pd", "4a", -0.0016, 0.0617, 0.0014], ["C", "4a", 0.0192, 0.1975, 0.9406], ["C", "4a", 0.0446, 0.0784, 0.534], ["C", "4a", 0.0346, 0.1248, 0.4695], ["C", "4a", 0.0838, 0.2438, 0.0028], ["C", "4a", 0.1815, 0.3141, 0.553], ["C", "4a", 0.2076, 0.1338, 0.3946], ["C", "4a", 0.2286, 0.042, 0.5242], ["C", "4a", 0.2413, 0.2672, 0.613], ["C", "4a", 0.3221, 0.3318, 0.468], ["C", "4a", 0.3907, 0.0977, 0.3825], ["C", "4a", 0.4017, 0.0515, 0.4485], ["C", "4a", 0.4451, 0.2394, 0.589], ["O", "4a", 0.0517, 0.2164, 0.3497], ["O", "4a", 0.2189, 0.3281, 0.1519], ["O", "4a", 0.3424, 0.1894, 0.2566], ["O", "4a", 0.3852, 0.1761, 0.7291], ["N", "4a", 0.0197, 0.3072, 0.1608], ["N", "4a", 0.1989, 0.183, 0.3287], ["N", "4a", 0.237, 0.0055, 0.0919], ["N", "4a", 0.2677, 0.3812, 0.4099], ["H", "4a", 0.0436, 0.4772, 0.9419], ["H", "4a", 0.0283, 0.3371, 0.5728], ["H", "4a", 0.1232, 0.1835, 0.8726], ["H", "4a", 0.0869, 0.3923, 0.4068], ["H", "4a", 0.1359, 0.2527, 0.6796], ["H", "4a", 0.185, -0.0006, 0.1755], ["H", "4a", 0.2407, 0.2661, 0.9854], ["H", "4a", 0.2967, 0.3799, 0.3207], ["H", "4a", 0.4117, 0.0219, 0.1071], ["H", "4a", 0.4128, 0.4294, 0.0936], ["H", "4a", 0.3963, 0.3462, 0.9779], ["H", "4a", 0.5223, 0.106, 0.3231], ["Cl", "4a", 0.2206, 0.0664, 0.8441], ["Cl", "4a", 0.2814, 0.4428, 0.6623]], "relaxed_in": "r²SCAN+rVV10", "starting_structure": "a measured one from the Crystallography Open Database"}, "values": {"refractive_index_at_long_wavelengths": 1.88, "electronic_permittivity": 3.53, "refractive_index_at_589_nm": 1.97, "refractive_index_at_589_nm_by_polarisation": {"at 49° from c": 1.68, "at 38° from a": 2.03, "along b": 2.16}, "birefringence_at_long_wavelengths": 0.366, "birefringence_at_589_nm": 0.476, "abbe_number": 12, "onset_of_direct_absorption_at_1_per_μm_eV": 3.26, "onset_above_band_gap_eV": 0.09, "onset_of_direct_absorption_at_10_per_μm_eV": 3.61, "direct_absorption_at_589_nm_per_μm": 0, "efficiency_of_an_ideal_solar_cell_0.5_μm_thick_by_direct_absorption_percent": 2.5}, "ground_state": {"method": "r²SCAN+rVV10", "program": "dft", "energy_above_hull_meV_per_atom": 378, "magnetic_order": "none"}, "notes_on_the_results": {"notes": ["Every transition is moved up by 1.12 eV, which makes the least direct gap 3.20 eV, as in HSE06. The band gap in HSE06 is 3.18 eV, and without phonons nothing is absorbed between the two.", "The transition across r²SCAN+rVV10's least direct gap, at the zone-boundary point k = (0.5, 0.5, −0.5), is weak: its Kane energy 2|p|²/m is 0.02 eV, as a mean over polarisations. That is summed over the 2 transitions within about 0.03 eV of the lowest. The first transition at that point whose mean Kane energy is 1 eV or more lies 0.67 eV higher.", "Some polarisation reaches 1 per μm at 3.23 eV, and at 3.75 eV all of them do, a spread of 0.52 eV. The first polarisation lies along b and the last perpendicular to the bc plane, 90° apart.", "Up to 10 eV, the mean ε₂, smoothed by 0.1 eV, has 6 peaks, of which the lowest in energy and the most prominent are 5.4 at 3.9 eV, 1.5 at 4.7 eV, 2.9 at 5.6 eV and 4.8 at 6.5 eV.", "Sunlight (AM1.5G) offers 1.1 mA/cm² above the band gap of 3.18 eV, of which a film 500 nm thick on a mirror, with no reflection at its front, absorbs 0.9. With only the radiative loss of a perfect absorber with that gap, a film's efficiency would be 2.5%.", "Spin–orbit coupling, which is left out, narrows the band gap by 0.07 eV, and may move the onsets by as much.", "The remaining notes are on the crystal's structure and ground state.", "Its volume ends 6% smaller than in the measured structure from which it began. The calculation leaves out thermal and zero-point expansion."]}, "run_times": {"this_property": ["HSE06 single point with band energies, 2 runs (70 atoms, 15 k-points): 71 s (bands at 5 k-points) and 94 s (bands at 1 k-point) on 32 vCPUs (Intel Xeon).", "r²SCAN+rVV10 single point with independent-particle optics (70 atoms, 36 k-points, 323 bands, k·p interpolation between the k-points): 3.4 min on 16 vCPUs (Intel Xeon).", "r²SCAN+rVV10 single point with independent-particle optics (70 atoms, 36 k-points, 1 k-point for the optics, 102 empty bands): 75 s on 16 vCPUs (Intel Xeon).", "Together these used 2.7 vCPU-hours."]}}